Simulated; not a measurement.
{"formula": "CaGd4ON4", "space_group": "I4/m", "property": "orbital make-up of the electronic states", "method": {"name": "r²SCAN, with Löwdin's projections of the states", "program": "our DFT code", "known_error": "In our tests on 61 crystals, our DFT code and VASP agreed within 0.05 eV on a centre and 1 point on a share nine times in ten, but another choice of orbitals often changes a share by 10 to 60% of itself, and typically moves a centre by 0.1 eV, or by 0.3 for an early metal's d and 0.7 for a metal's p."}, "notes": ["Our DFT code projects the states on free atoms' orbitals, made orthogonal by Löwdin's method, and our own script averages over energy, so counts and shares are approximate.", "A shell's centre is the mean energy of the middle 80% of its filled states, over all its element's atoms, and its marks are the means around their 10% and 90% points. Its count includes its share of the bonds, so a formally empty shell has one too.", "What a shell has below the lowest energy that is counted, as in the 2s bands of N, O and F, is left out, so its count can be short.", "r²SCAN puts Gd's filled 4f states about 3 eV too high, and its empty ones too low.", "Energies are from the valence-band top, and states are counted down to −12 eV. A shell may have gaps between its marks, so its centre is a mean and needn't be a level. Weight in a distant band can pull a mark far out, and the centre too.", "The shares of the highest filled and the lowest empty state are means over any states that are degenerate with them. Those within 0.3 eV can differ, since a flatter band nearby can outweigh that state.", "The rest of the states lies in shells that aren't named, such as most elements' outer s, or in no orbital, as between the atoms. Most metals' empty p shells aren't projected on, so their neighbours' counts and shares take in part of that weight.", "The empty d shell of Ca is projected on for the shares, and not for the counts.", "The d shells of Ca and Gd are wide enough to take in part of the neighbours' states, so their weight in the filled states can be too high.", "These states are calculated without spin–orbit coupling, which would split Gd 4f.", "The remaining notes are on the crystal's structure and ground state.", "r²SCAN can choose the wrong magnetic order, or give one to a crystal that really has none."], "caution": "The crystal's structure or ground state is in some doubt; see the notes after the results.", "structure": {"cell": {"a": 7.84, "c": 4.945}, "sites": [["Ca", "2a", 0, 0, 0], ["Gd", "8h", 0.1969, 0.3969, 0], ["O", "2b", 0, 0, 0.5], ["N", "8h", 0.1033, 0.6927, 0]], "relaxed_in": "r²SCAN", "starting_structure": "a calculated one, made by putting other elements into a structure from the Materials Project or the Crystallography Open Database and relaxing it with the learned potential PET-OMat"}, "values": {"filled_shells": {"Gd 5d": {"electrons_per_atom": 1.4, "centre_eV": -2.35, "lower_mark_eV": -4.0, "upper_mark_eV": -1.3}, "Gd 4f": {"electrons_per_atom": 7.1, "centre_eV": -3.75, "lower_mark_eV": -4.0, "upper_mark_eV": -3.5}, "O 2p": {"electrons_per_atom": 5.0, "centre_eV": -3.87, "lower_mark_eV": -4.4, "upper_mark_eV": -2.6}, "N 2p": {"electrons_per_atom": 4.2, "centre_eV": -1.94, "lower_mark_eV": -3.2, "upper_mark_eV": -1.1}}, "shares_within_0.3_eV_of_the_valence_band_top_percent": {"N 2p": 75, "Gd 5d": 10, "Gd 4f": 7, "O 2p": 3, "Ca 3d": 2, "the rest": 3}, "shares_within_0.3_eV_of_the_conduction_band_bottom_percent": {"Gd 5d": 69, "N 2p": 15, "Ca 3d": 13, "Gd 4f": 1, "O 2p": 1, "the rest": 1}, "shares_of_the_highest_filled_state_percent": {"N 2p": 77, "Gd 5d": 8, "Gd 4f": 7, "O 2p": 5, "the rest": 3}, "shares_of_the_lowest_empty_state_percent": {"Gd 5d": 71, "Ca 3d": 15, "N 2p": 13, "Gd 4f": 1, "the rest": 1}, "other_spins_edge_below_the_valence_band_top_eV": 0.83, "other_spins_edge_above_the_conduction_band_bottom_eV": 0.58, "top_and_bottom_have_opposite_spins": false}, "ground_state": {"method": "r²SCAN", "program": "our DFT code", "energy_above_hull_meV_per_atom": 36, "magnetic_order": "ferromagnetic"}, "notes_on_the_results": {"notes": ["The remaining notes are on the crystal's structure and ground state.", "The gap depends on the magnetic order: on the k-points of the final runs in r²SCAN, an order with opposed spins at +2.3 meV per Gd has a gap about 0.4 eV wider than the given order's.", "In r²SCAN, a gap as narrow as this crystal's is often half the real one, or less."]}, "run_times": {"this_property": ["Our DFT code, r²SCAN single point with density of states, 2 runs (10 atoms, 7×7×7 k-mesh, 13×13×13 k-mesh for the density of states, spin-polarised): 68 to 72 s each on 16 vCPUs (Intel Xeon).", "Of these, the runs added for the analysis of the shells (methods run: r²SCAN) used 18 vCPU-minutes.", "Of these, the runs added for the analysis of the band edges (methods run: r²SCAN) used 19 vCPU-minutes.", "A calculation may also rest on runs that weren't added for it."]}}